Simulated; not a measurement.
{"material": "W(110) on BeAl₂O₄(101) (olivine structure)", "family": "metal films on oxides and halides", "design": {"metal": "W(110)", "substrate": "BeAl2O4(101)"}, "interface": "W(110) on BeAl₂O₄(101) (olivine structure)", "metal_structure": "bcc", "model": "A clean film on a clean face, at 0 K. It is strained to a common cell with at least six of its atoms to a layer, and never to a smaller one or a multiple of that, even where the two lattices match, so it usually meets the face at many different sites. The work of adhesion is the work to part them, or twice the metal's surface energy if that is less. The contact angle follows from it by the Young–Dupré equation.", "method": "r²SCAN+rVV10 with PAW at 450 eV, in the DFT code. The learned potential PET-MAD searched for the face's reconstruction and the film's placing, and DFT relaxed the lowest that it found, with the ceramic's lower half held and the film's outer layers rigid. There is no dipole correction. Each material's crystal and surface energy, and an insulator's band edges, were calculated once beforehand, and aren't among this design's timed runs.", "check_against_measurements": {"summary": "The work of adhesion was compared with published wetting, mostly read at second hand (Harding 1970, Ogino 1973, Li 1992, Gladkikh 2015, and others). Nearly all is of liquid drops, whose works were divided by 0.78, the median ratio of the liquids' measured tensions to the calculated surface energies. On 46 pairs, changes were 0.73 J/m² off, against 0.84 for predicting none, but changes of substrate alone were no better than predicting none, and Fe, Co and Ni on silica came out about 1 J/m² too low. So the least change is supported only for a change of metal. A single contact angle, fitted to all pairs, does better, at 0.60. Pairs that reacted in the laboratory were left out, though some are allowed here, such as Ti on MgO. The angle was not scored, and the height and the barrier are unchecked. Three pairs that were found later, on Y₂O₃ and BaTiO₃, were missed by 0.4 to 0.6 J/m², and leave those figures nearly as they are. Only 16 of the listed crystals were compared, so the rest are unchecked, as are films of Sb, Bi and compounds.", "properties": {"work of adhesion": {"bar": "missed, with an error in a change of 0.73 J/m² where at most 0.45 was allowed, and 73% of signs right where 80% were needed", "least_change_taken_as_resolved": "0.8 J/m²"}}, "failed": {"a work of adhesion's change between two substrates": "an error in a change of 0.68 J/m², against a bar of 0.45 and 0.60 for predicting no change"}}, "work_of_adhesion_J_per_m2": 2.14, "work_to_part_J_per_m2": 2.14, "work_to_part_before_sides_relax_J_per_m2": 3.26, "work_to_part_by_PET_MAD_J_per_m2": 1.58, "given_back_as_sides_relax_J_per_m2": {"film": 0.21, "ceramic": 0.92}, "contact_angle_degrees": 117, "metal_surface_energy_J_per_m2": 3.91, "ceramic_surface_energy_mean_of_both_faces_J_per_m2": 2.5, "first_layer_above_highest_ceramic_atom_angstrom": 1.83, "first_layer_to_nearest_ceramic_atom": {"W–Be": {"least_angstrom": 2.43, "mean_angstrom": 2.88, "film_atoms": 8, "film_atoms_near_the_least": 4, "near_means_within_angstrom": 0.35}, "W–O": {"least_angstrom": 2.03, "mean_angstrom": 2.69, "film_atoms": 8, "film_atoms_near_the_least": 4, "near_means_within_angstrom": 0.35}, "W–Al": {"least_angstrom": 2.87, "mean_angstrom": 3.23, "film_atoms": 8, "film_atoms_near_the_least": 4, "near_means_within_angstrom": 0.35}}, "in_the_top_angstrom_of_a_cell_of_the_bare_face": "2 Be and 4 O", "area_angstrom2": 56.7, "film_principal_strains": [0.0465, -0.042], "angle_as_laid_between_film_shortest_in_plane_bond_and_face_shortest_repeat_degrees": 0.0, "k_mesh": [5, 3, 1], "electron_barrier_with_HSE06_edges_eV": 4.11, "ceramic_HSE06_gap_on_its_mesh_eV": 8.39, "barrier_range_over_the_middle_atoms_eV": 0.45, "barrier_definition": "The bulk's HSE06 conduction edge, lined up on the electrostatic potential at the slab's middle atoms, less the slab's r²SCAN+rVV10 Fermi level. The range is the span of those atoms' line-ups. That span is between single sites of a thin, relaxed slab, and isn't the mean's error. In 173 test designs the innermost atoms alone moved the mean by at most about 0.25 eV.", "bulk_HSE06_and_r2SCAN_edges_seconds_on_16_CPUs": 66, "crystals": ["BeAl₂O₄ is indexed in Pnma, with a = 9.386 Å, b = 5.464 Å, c = 4.415 Å, as DFT relaxed it. It started from the Crystallography Open Database's entry 9005861, which PET-MAD relaxed first."], "structure_relaxed_by_PET_MAD": {"cell_angstrom": [[0.0, 5.464, 0.0], [-10.372, 0.0, 0.0], [0.0, 0.0, 31.32]], "elements": ["Be", "O", "O", "Be", "O", "O", "Al", "Al", "O", "O", "O", "O", "Al", "Al", "Al", "Al", "O", "O", "O", "O", "Al", "Al", "O", "O", "Be", "O", "O", "Be", "Be", "O", "O", "Be", "O", "O", "Al", "Al", "O", "O", "O", "O", "Al", "Al", "Al", "Al", "O", "O", "O", "O", "Al", "Al", "O", "O", "Be", "O", "O", "Be", "Be", "O", "O", "Be", "O", "O", "Al", "Al", "O", "O", "O", "O", "Al", "Al", "Al", "Al", "O", "O", "O", "O", "Al", "Al", "O", "O", "Be", "O", "O", "Be", "W", "W", "W", "W", "W", "W", "W", "W", "W", "W", "W", "W", "W", "W", "W", "W", "W", "W", "W", "W", "W", "W", "W", "W", "W", "W", "W", "W", "W", "W", "W", "W"], "positions_angstrom": [[-4.685, 1.367, 5.5], [-4.823, 5.427, 5.797], [-4.823, 2.772, 5.797], [-7.535, 1.367, 6.229], [-9.052, 1.366, 6.188], [-9.594, 4.098, 6.244], [-0.918, 4.098, 6.787], [-5.936, 4.099, 6.508], [-2.63, 4.099, 6.742], [-2.621, 1.367, 6.972], [-7.116, 0.022, 6.949], [-7.116, 2.711, 6.95], [-9.011, 5.452, 7.374], [-9.011, 2.744, 7.374], [-3.685, 5.45, 7.411], [-3.685, 2.748, 7.412], [-0.466, 5.404, 7.964], [-0.466, 2.792, 7.964], [-4.872, 4.099, 7.986], [-4.85, 1.367, 8.235], [-1.513, 1.366, 8.574], [-6.643, 1.367, 8.639], [-8.539, 1.366, 8.664], [-8.842, 4.098, 8.751], [-0.083, 4.098, 8.95], [-2.877, 0.082, 9.176], [-2.877, 2.651, 9.176], [-5.576, 4.098, 9.389], [-3.826, 1.367, 9.554], [-6.537, 5.368, 9.787], [-6.537, 2.829, 9.787], [-9.226, 1.366, 10.092], [-0.539, 1.366, 10.186], [-0.815, 4.098, 10.292], [-2.761, 4.098, 10.375], [-7.964, 4.098, 10.407], [-4.586, 4.098, 10.731], [-4.471, 1.366, 10.99], [-8.955, 0.085, 11.11], [-8.955, 2.647, 11.11], [-0.453, 0.0, 11.482], [-0.453, 2.732, 11.482], [-5.639, 0.0, 11.482], [-5.639, 2.732, 11.482], [-2.321, 5.38, 11.894], [-2.323, 2.825, 11.894], [-6.8, 4.098, 11.953], [-6.686, 1.365, 12.256], [-3.308, 1.369, 12.563], [-8.53, 1.364, 12.56], [-0.096, 1.367, 12.71], [-0.378, 4.099, 12.817], [-2.054, 4.104, 12.89], [-4.719, 0.082, 13.184], [-4.717, 2.639, 13.183], [-7.489, 4.102, 13.343], [-5.642, 1.358, 13.578], [-8.426, 5.363, 13.748], [-8.432, 2.835, 13.738], [-0.76, 1.378, 14.12], [-2.422, 1.385, 14.255], [-2.725, 4.114, 14.345], [-4.645, 4.085, 14.378], [-9.827, 4.099, 14.432], [-6.457, 4.093, 14.658], [-6.311, 1.364, 14.982], [-0.461, 0.074, 15.141], [-0.46, 2.664, 15.151], [-2.325, 0.026, 15.563], [-2.332, 2.744, 15.584], [-7.552, 0.046, 15.397], [-7.567, 2.67, 15.368], [-4.175, 5.479, 16.028], [-4.208, 2.877, 16.009], [-8.612, 4.092, 15.981], [-8.646, 1.363, 15.961], [-5.303, 1.432, 16.609], [-10.316, 1.355, 16.445], [-1.852, 1.368, 16.791], [-2.162, 4.117, 16.829], [-3.87, 4.206, 16.974], [-6.696, -0.063, 17.062], [-6.699, 2.724, 17.047], [-7.617, 4.051, 17.243], [-6.845, 2.63, 19.102], [-6.837, 5.408, 19.098], [-9.473, 4.697, 19.152], [-12.113, 4.042, 18.893], [-14.621, 3.238, 19.308], [-9.46, 1.954, 19.167], [-12.032, 6.764, 18.908], [-14.598, 5.985, 19.244], [-5.552, 1.57, 21.387], [-5.558, 4.314, 21.379], [-8.133, 3.66, 21.347], [-10.734, 2.951, 21.294], [-13.274, 2.276, 21.337], [-8.131, 6.386, 21.355], [-10.734, 5.674, 21.298], [-13.282, 5.019, 21.332], [-6.837, 2.616, 23.585], [-6.837, 5.348, 23.585], [-9.43, 4.665, 23.585], [-12.023, 3.982, 23.585], [-14.616, 3.299, 23.585], [-9.43, 1.933, 23.585], [-12.023, 6.714, 23.585], [-14.616, 6.031, 23.585], [-5.54, 1.591, 25.82], [-5.54, 4.323, 25.82], [-8.133, 3.64, 25.82], [-10.726, 2.957, 25.82], [-13.32, 2.274, 25.82], [-8.133, 6.372, 25.82], [-10.726, 5.689, 25.82], [-13.32, 5.006, 25.82]]}, "structure_relaxed_by_DFT": {"cell_angstrom": [[0.0, 5.464, 0.0], [-10.372, 0.0, 0.0], [0.0, 0.0, 31.32]], "elements": ["Be", "O", "O", "Be", "O", "O", "Al", "Al", "O", "O", "O", "O", "Al", "Al", "Al", "Al", "O", "O", "O", "O", "Al", "Al", "O", "O", "Be", "O", "O", "Be", "Be", "O", "O", "Be", "O", "O", "Al", "Al", "O", "O", "O", "O", "Al", "Al", "Al", "Al", "O", "O", "O", "O", "Al", "Al", "O", "O", "Be", "O", "O", "Be", "Be", "O", "O", "Be", "O", "O", "Al", "Al", "O", "O", "O", "O", "Al", "Al", "Al", "Al", "O", "O", "O", "O", "Al", "Al", "O", "O", "Be", "O", "O", "Be", "W", "W", "W", "W", "W", "W", "W", "W", "W", "W", "W", "W", "W", "W", "W", "W", "W", "W", "W", "W", "W", "W", "W", "W", "W", "W", "W", "W", "W", "W", "W", "W"], "positions_angstrom": [[-4.685, 1.367, 5.5], [-4.823, 5.427, 5.797], [-4.823, 2.772, 5.797], [-7.535, 1.367, 6.229], [-9.052, 1.366, 6.188], [-9.594, 4.098, 6.244], [-0.918, 4.098, 6.787], [-5.936, 4.099, 6.508], [-2.63, 4.099, 6.742], [-2.621, 1.367, 6.972], [-7.116, 0.022, 6.949], [-7.116, 2.711, 6.95], [-9.011, 5.452, 7.374], [-9.011, 2.744, 7.374], [-3.685, 5.45, 7.411], [-3.685, 2.748, 7.412], [-0.466, 5.404, 7.964], [-0.466, 2.792, 7.964], [-4.872, 4.099, 7.986], [-4.85, 1.367, 8.235], [-1.513, 1.366, 8.574], [-6.643, 1.367, 8.639], [-8.539, 1.366, 8.664], [-8.842, 4.098, 8.751], [-0.083, 4.098, 8.95], [-2.877, 0.082, 9.176], [-2.877, 2.651, 9.176], [-5.576, 4.098, 9.389], [-3.826, 1.367, 9.554], [-6.537, 5.368, 9.787], [-6.537, 2.829, 9.787], [-9.226, 1.366, 10.092], [-0.539, 1.366, 10.186], [-0.815, 4.098, 10.292], [-2.761, 4.098, 10.375], [-7.964, 4.098, 10.407], [-4.586, 4.098, 10.731], [-4.471, 1.366, 10.99], [-8.955, 0.085, 11.11], [-8.955, 2.647, 11.11], [-0.453, 0.0, 11.482], [-0.453, 2.732, 11.482], [-5.639, 0.0, 11.482], [-5.639, 2.732, 11.482], [-2.321, 5.383, 11.879], [-2.322, 2.822, 11.88], [-6.803, 4.099, 11.949], [-6.688, 1.366, 12.246], [-3.307, 1.37, 12.561], [-8.53, 1.366, 12.563], [-0.096, 1.368, 12.703], [-0.378, 4.101, 12.803], [-2.057, 4.104, 12.876], [-4.72, 0.086, 13.175], [-4.72, 2.644, 13.171], [-7.491, 4.108, 13.341], [-5.641, 1.363, 13.574], [-8.43, 5.37, 13.743], [-8.436, 2.84, 13.728], [-0.757, 1.381, 14.115], [-2.422, 1.382, 14.232], [-2.718, 4.116, 14.319], [-4.644, 4.094, 14.387], [-9.837, 4.107, 14.426], [-6.464, 4.097, 14.652], [-6.319, 1.368, 14.973], [-0.463, 0.08, 15.121], [-0.47, 2.672, 15.123], [-2.32, 0.019, 15.542], [-2.335, 2.743, 15.558], [-7.558, 0.051, 15.4], [-7.572, 2.676, 15.358], [-4.179, 5.461, 15.984], [-4.21, 2.877, 15.949], [-8.623, 4.095, 15.969], [-8.646, 1.373, 15.957], [-5.281, 1.439, 16.568], [-10.324, 1.377, 16.445], [-1.88, 1.364, 16.762], [-2.166, 4.108, 16.802], [-3.85, 4.191, 16.958], [-6.711, -0.076, 17.062], [-6.706, 2.725, 17.049], [-7.649, 4.053, 17.244], [-6.838, 2.595, 19.066], [-6.839, 5.389, 19.101], [-9.493, 4.67, 19.116], [-12.121, 4.009, 18.897], [-14.629, 3.191, 19.239], [-9.468, 1.953, 19.12], [-12.006, 6.747, 18.872], [-14.593, 5.949, 19.176], [-5.546, 1.535, 21.346], [-5.552, 4.275, 21.333], [-8.138, 3.632, 21.302], [-10.74, 2.919, 21.257], [-13.288, 2.234, 21.286], [-8.135, 6.366, 21.319], [-10.732, 5.645, 21.262], [-13.292, 4.978, 21.284], [-6.839, 2.588, 23.545], [-6.839, 5.32, 23.545], [-9.432, 4.637, 23.545], [-12.025, 3.954, 23.545], [-14.618, 3.271, 23.545], [-9.432, 1.905, 23.545], [-12.025, 6.686, 23.545], [-14.618, 6.003, 23.545], [-5.542, 1.563, 25.78], [-5.542, 4.295, 25.78], [-8.135, 3.612, 25.78], [-10.728, 2.929, 25.78], [-13.322, 2.246, 25.78], [-8.135, 6.344, 25.78], [-10.728, 5.661, 25.78], [-13.322, 4.978, 25.78]]}, "run_times": ["search of a film's placings with PET-MAD (116 atoms): 162 s on 16 vCPUs (AMD EPYC).", "r²SCAN+rVV10 relaxation of a slab, 5 runs (32 to 116 atoms): 58 to 352 s each on 16 vCPUs (AMD EPYC, Intel Xeon).", "r²SCAN+rVV10 levels of a slab (116 atoms): 84 s on 16 vCPUs (AMD EPYC)."]}